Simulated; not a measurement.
{"formula": "HgCr2S4", "space_group": "Fd-3m", "property": "the optical frequencies, with the atoms that move in each", "method": {"name": "lattice dynamics at Γ, starting from the crystal as relaxed in revPBE", "program": "our DFT code", "run_in": "revPBE", "as_run": ["Our DFT code calculated the vibrations at Γ by perturbation theory in revPBE, for the relaxed crystal, in its magnetic order."], "in_general": "The harmonic frequencies at the zone centre of the primitive cell are calculated in the ground state's own method and magnetic order, for a metal or an insulator. They leave out the longitudinal shift, anharmonicity and the rest of the zone, so they can't show that a crystal is stable. Against 15 or more crystals' measurements, r²SCAN's and HSE06's highest frequency was typically 2 or 3% off, more if soft. Our DFT code gives the force constants, or VASP the forces on displaced atoms, from which our own scripts take them. The scripts impose the crystal's symmetry and the acoustic sum rule, and find the modes.", "caveats": ["The ground state's runs didn't search the filling of the open d or f shell, so a state of lower energy, perhaps with a gap, may have been missed."]}, "notes": ["Our DFT code calculated the vibrations at Γ by perturbation theory in revPBE, for the relaxed crystal, in its magnetic order."], "values": {"lowest_optical_vibration_at_Γ_in_cm⁻¹": 60, "highest_vibration_at_Γ_without_the_longitudinal_shift_in_cm⁻¹": 349}, "structure": {"origin_choice": 2, "cell": {"a": 10.419}, "sites": [["Hg", "8a", 0.125, 0.125, 0.125], ["Cr", "16d", 0.5, 0.5, 0.5], ["S", "32e", 0.267, 0.267, 0.267]], "relaxed_in": "revPBE", "starting_structure": "a calculated one from the Materials Project"}, "notes_on_the_results": {"notes": ["Optical vibrations at Γ in cm⁻¹, each with the element that has the largest share of its kinetic energy: 60 (×3, 97% Hg), 68 (×3, 48% Hg), 126 (×3, 56% Cr), 196 (×2, 82% Cr), 217 (×3, 62% Cr), 218 (×3, 100% S), 235 (×2, 100% S), 247 (×3, 99% S), 270 (×2, 82% S), 271 (×3, 56% S), 286 (87% Cr), 295 (×3, 50% Cr), 304 (×3, 99% S), 328 (×3, 62% S), 340 (87% S), 349 (100% S).", "Each element's frequency in cm⁻¹, if one of its atoms moved in every primitive cell, all in step, with the other atoms held, as a root mean square over sites and directions: Hg 73, Cr 232 and S 258. The root mean square of all the frequencies at Γ, with the three acoustic ones as zero, is 232 cm⁻¹."]}, "run_times": {"this_calculation": ["Our DFT code, revPBE DFPT Γ-point phonons with their ground state (14 atoms, 7×7×7 k-mesh, spin-polarised): 2.9 min on 16 vCPUs (AMD EPYC)."]}}